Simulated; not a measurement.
{"material": "amorphous SiO₂/largely crystalline HfO₂ with an oxide layer of 50% Tc and 50% Yb", "family": "dipole layers between amorphous silica and largely crystalline hafnia", "design": {"dopant": "Tc", "codopant": "Yb", "share": 50}, "added_cations_1e14_per_cm2": {"Tc": 3.63, "Yb": 3.63}, "method": "Learned potentials made this structure. NEP89 quenched the two films, and PET-MAD relaxed them, and then, with every mass set to 25 u, melted the middle of the stack at 5000 K, held it at 3200 K for 4.5 ps, cooled it to 1400 K in 9 ps and then to 100 K, and relaxed it. r²SCAN in VASP at 420 eV (PAW, Γ point, dipole correction) then relaxed it for up to 12 steps, towards 0.12 eV/Å. Atoms tagged 0 stayed where the potentials put them, and those tagged 2 moved as one body. A threshold shift is the vacuum step of a blank, which is the same stack with a layer of HfO₂, less this stack's. The learned potential is poor for open 4f shells, so it melted Lu in place of Yb, and only the DFT relaxation tells the two apart. There Yb is trivalent, with its 4f electrons held in the core, so their levels are left out of the gap. In trials with Tc alone, no chain of bonds joined the silica to the hafnia in 8 of 11 cells. The shift of such a cell is that of two separate faces with the oxide between them, and not of a bonded gate stack. Our DFT code has no PAW file of Eu, Gd or Yb with 4f in the core, so VASP calculated these cells. The undoped ones are our DFT code's.", "check_against_measurements": "This method missed its check: for six elements, differences between mean shifts were 0.32 V off, where 0.25 was allowed and predicting no change gives 0.44. That supports a large change's direction, and not its size. The other quantities are unchecked. No measured shift was compared for Tc. No measured shift was compared for Yb.", "limits": "There is no silicon channel, gate metal or fixed charge, and the layer was put at the interface by hand. The potentials have no explicit long-range electrostatics. PET-MAD's energies favour large dipoles more than r²SCAN's do, so it probably exaggerates differences between layers. The slab's free faces can set its gap. The melt's height is fixed by an assumed volume for each oxide, which the added thickness mostly repeats.", "note": "This is one small glass. Its step scatters from glass to glass by 0.6 to 1.2 V, depending on the layer, so only the mean of many is a prediction. A state's shares are of its weight inside VASP's PAW spheres, and another division would give other shares.", "zero_of_the_shifts": "The blank only adds HfO₂ to HfO₂, which should shift nothing, yet its vacuum step lies 0.26 ± 0.05 V from that of the stack with no layer, for an unknown cause. So the zero of these shifts is unsure by about that much, and those from the blank were mostly more negative than the measured ones.", "r2SCAN": {"vacuum_step_hafnia_less_silica_eV": -1.784, "slab_gap_eV": 1.199, "highest_filled_state_shares": {"O": 0.92, "Si": 0.0, "Hf": 0.08, "Tc": 0.0, "Yb": 0.0}, "lowest_empty_state_shares": {"O": 0.35, "Si": 0.0, "Hf": 0.01, "Tc": 0.59, "Yb": 0.05}, "threshold_shift_V": 0.508, "largest_force_left_eV_per_angstrom": 0.644, "dopants": {"Tc": {"effective_coordination_number": 4.2, "oxygen_bond_angstrom": 1.751, "share_of_its_oxygens_on_Si": 0.11, "share_of_its_oxygens_on_Hf": 0.22}, "Yb": {"effective_coordination_number": 4.6, "oxygen_bond_angstrom": 2.151, "share_of_its_oxygens_on_Si": 0.32, "share_of_its_oxygens_on_Hf": 0.32}}, "Si_O_Si_bridges": 44, "oxygens_on_one_Si": 8, "O_O_bonds": 0}, "structure_from_the_learned_potentials": {"cell_angstrom": [10.5, 10.5, 31.0], "elements": "O O O O O O Si O Si Si Si O O O O O Si Si Si O O O O O O Si Si Si O O O Si O O O O Si O O O O Si O O O O Si Si O O Si Si O O Si O O O O O Si Si Si Si O O O Si O O O Si O O Hf O O Hf Hf Hf O O O Hf O O O O Hf O O O Hf O O Hf O O O O Hf O Hf O O Hf O O O O O O Hf Hf Hf O Hf Hf O O O Hf Hf O Hf O O O Hf O Hf O O O O O O O O Hf Hf O O Hf Tc Tc O O Tc Yb O Tc O O O O O Yb O O O O O O O Yb Yb O O O O O", "tags": "0100011001001011101011011001110111101000011011110111000011000001101010102222111211211221221221212221112212222111221111111222111212112121212222111111111111111111111111111111", "positions_angstrom": [[2.609, 7.785, 8.354], [6.81, 10.019, 10.224], [5.663, 5.964, 8.571], [4.306, 8.141, 6.406], [8.296, 1.01, 6.242], [7.779, 0.388, 12.358], [3.91, 10.051, 11.721], [8.242, 5.737, 7.566], [5.286, 4.387, 8.505], [10.491, 2.623, 11.608], [10.488, 8.053, 6.52], [6.395, 3.799, 7.495], [5.48, 3.656, 9.924], [2.153, 3.563, 5.786], [8.372, 5.866, 12.454], [1.233, 9.754, 9.528], [2.563, 4.28, 11.664], [8.825, 5.439, 6.08], [1.273, 8.174, 9.182], [3.838, 4.085, 7.843], [4.42, 0.544, 10.443], [2.606, 5.842, 12.075], [0.274, 1.742, 6.076], [5.352, 9.907, 12.506], [10.181, 9.63, 14.855], [6.728, 1.001, 6.573], [0.624, 3.317, 6.32], [9.162, 8.534, 15.438], [7.708, 6.746, 9.902], [10.495, 1.076, 11.013], [6.477, 1.127, 8.2], [5.643, 0.234, 9.359], [4.048, 3.732, 12.077], [5.998, 5.568, 11.651], [2.781, 0.136, 12.694], [6.797, 8.0, 7.59], [1.144, 3.376, 9.316], [1.538, 8.068, 6.002], [9.853, 0.628, 8.27], [2.889, 5.972, 6.33], [6.051, 10.086, 6.149], [2.267, 7.431, 11.822], [1.593, 1.815, 9.181], [4.785, 4.361, 5.426], [1.367, 3.281, 12.289], [2.313, 4.223, 10.042], [5.556, 3.995, 11.511], [0.484, 0.664, 9.486], [9.567, 6.902, 5.782], [10.314, 3.517, 10.266], [7.767, 1.94, 12.808], [6.798, 9.691, 11.816], [9.976, 4.324, 5.75], [4.895, 9.647, 8.47], [7.15, 6.618, 8.383], [6.222, 2.207, 5.589], [8.926, 8.612, 17.021], [1.201, 7.381, 10.573], [7.487, 4.775, 5.317], [0.604, 3.731, 7.874], [3.409, 4.463, 6.309], [5.507, 8.925, 7.152], [6.265, 3.812, 5.875], [7.332, 6.576, 11.478], [1.686, 7.961, 13.206], [0.049, 7.833, 8.172], [6.607, 2.925, 12.204], [2.859, 7.511, 6.77], [7.808, 1.156, 16.924], [9.984, 9.557, 6.171], [7.631, 1.78, 14.416], [9.77, 0.587, 6.663], [8.924, 3.662, 23.669], [1.931, 8.913, 23.676], [7.175, 10.326, 24.155], [3.675, 1.267, 25.683], [7.327, 10.23, 22.143], [3.996, 7.449, 19.102], [1.852, 6.017, 21.242], [5.426, 2.414, 25.257], [3.264, 9.413, 19.282], [3.145, 1.111, 18.206], [3.68, 8.958, 25.634], [1.906, 9.292, 21.278], [5.043, 2.598, 19.47], [1.928, 6.191, 23.867], [7.177, 6.517, 25.679], [0.191, 4.988, 22.073], [7.176, 5.076, 24.153], [1.927, 3.663, 23.672], [7.486, 8.845, 14.96], [5.429, 3.66, 23.67], [3.676, 10.326, 24.158], [4.678, 7.161, 17.215], [8.926, 8.911, 23.673], [4.019, 0.937, 20.185], [0.178, 6.517, 25.681], [5.425, 0.939, 23.869], [7.177, 1.268, 25.679], [4.733, 8.679, 14.927], [6.936, 6.154, 20.508], [3.688, 2.492, 21.466], [8.925, 2.414, 25.254], [3.678, 3.708, 25.628], [7.18, 4.969, 22.075], [1.929, 7.662, 25.259], [1.927, 0.94, 23.868], [0.176, 1.268, 25.681], [3.678, 6.515, 25.679], [7.598, 2.372, 21.42], [1.908, 0.815, 20.678], [10.172, 2.35, 21.598], [0.176, 10.328, 24.157], [3.677, 5.076, 24.153], [8.913, 4.039, 21.509], [0.035, 10.102, 22.077], [8.892, 0.763, 21.324], [3.839, 4.145, 20.094], [5.816, 0.15, 20.148], [2.689, 5.954, 19.374], [7.923, 4.259, 19.7], [5.427, 7.663, 25.255], [1.927, 2.414, 25.257], [0.176, 8.959, 25.632], [5.741, 9.147, 21.522], [3.827, 10.114, 21.939], [0.608, 0.814, 17.47], [8.926, 0.938, 23.866], [1.681, 2.546, 21.762], [5.425, 8.911, 23.67], [9.134, 8.113, 21.643], [8.865, 9.415, 20.21], [5.427, 6.188, 23.864], [1.798, 3.892, 20.35], [7.174, 8.959, 25.629], [3.889, 4.647, 15.305], [7.177, 3.71, 25.631], [7.132, 7.638, 21.934], [0.174, 3.71, 25.628], [0.176, 5.078, 24.154], [8.927, 7.663, 25.258], [8.927, 6.19, 23.867], [0.627, 7.653, 21.437], [7.058, 2.488, 19.453], [6.027, 8.307, 15.921], [1.974, 10.337, 17.905], [3.465, 8.481, 11.324], [5.316, 5.401, 19.282], [6.818, 2.255, 16.003], [8.206, 5.582, 14.447], [3.156, 7.682, 21.16], [2.656, 3.809, 16.21], [8.876, 6.475, 20.475], [9.217, 2.68, 12.607], [7.168, 8.126, 12.029], [2.412, 2.242, 15.628], [8.686, 1.326, 19.376], [9.338, 10.13, 18.262], [9.466, 7.024, 15.01], [6.623, 3.331, 17.546], [6.075, 9.354, 17.235], [5.273, 1.64, 15.847], [3.426, 3.868, 17.798], [1.192, 4.631, 16.171], [2.383, 9.527, 16.446], [5.442, 5.12, 16.917], [1.673, 9.672, 14.2], [3.573, 5.133, 21.905], [6.65, 6.542, 15.748], [0.874, 9.37, 19.001], [5.734, 7.833, 19.954], [6.927, 3.993, 15.293]]}, "structure_after_r2SCAN": {"cell_angstrom": [10.5, 10.5, 31.0], "elements": "O O O O O O Si O Si Si Si O O O O O Si Si Si O O O O O O Si Si Si O O O Si O O O O Si O O O O Si O O O O Si Si O O Si Si O O Si O O O O O Si Si Si Si O O O Si O O O Si O O Hf O O Hf Hf Hf O O O Hf O O O O Hf O O O Hf O O Hf O O O O Hf O Hf O O Hf O O O O O O Hf Hf Hf O Hf Hf O O O Hf Hf O Hf O O O Hf O Hf O O O O O O O O Hf Hf O O Hf Tc Tc O O Tc Yb O Tc O O O O O Yb O O O O O O O Yb Yb O O O O O", "tags": "0100011001001011101011011001110111101000011011110111000011000001101010102222111211211221221221212221112212222111221111111222111212112121212222111111111111111111111111111111", "positions_angstrom": [[2.609, 7.785, 8.354], [6.837, 10.048, 10.245], [5.663, 5.964, 8.571], [4.306, 8.141, 6.406], [8.296, 1.01, 6.242], [7.766, 0.459, 12.446], [3.946, 10.105, 11.682], [8.242, 5.737, 7.566], [5.286, 4.387, 8.505], [10.543, 2.633, 11.611], [10.488, 8.053, 6.52], [6.395, 3.799, 7.495], [5.472, 3.7, 9.94], [2.153, 3.563, 5.786], [8.586, 6.065, 12.387], [1.273, 9.785, 9.475], [2.582, 4.348, 11.673], [8.825, 5.439, 6.08], [1.275, 8.198, 9.176], [3.838, 4.085, 7.843], [4.452, 0.586, 10.418], [2.564, 5.914, 12.108], [0.274, 1.742, 6.076], [5.369, 9.938, 12.483], [10.472, 10.265, 14.985], [6.728, 1.001, 6.573], [0.624, 3.317, 6.32], [9.418, 9.211, 15.599], [7.725, 6.841, 9.881], [10.539, 1.091, 10.998], [6.477, 1.127, 8.2], [5.666, 0.234, 9.348], [4.093, 3.878, 12.107], [6.145, 5.609, 11.669], [2.858, 0.263, 12.658], [6.797, 8.0, 7.59], [1.176, 3.407, 9.312], [1.538, 8.068, 6.002], [9.853, 0.628, 8.27], [2.889, 5.972, 6.33], [6.051, 10.086, 6.149], [2.26, 7.517, 11.856], [1.622, 1.844, 9.167], [4.785, 4.361, 5.426], [1.413, 3.313, 12.295], [2.337, 4.269, 10.052], [5.603, 4.068, 11.513], [0.51, 0.688, 9.461], [9.567, 6.902, 5.782], [10.355, 3.532, 10.275], [7.792, 2.035, 12.82], [6.835, 9.753, 11.84], [9.976, 4.324, 5.75], [4.895, 9.647, 8.47], [7.15, 6.618, 8.383], [6.222, 2.207, 5.589], [9.214, 9.407, 17.185], [1.19, 7.474, 10.612], [7.487, 4.775, 5.317], [0.604, 3.731, 7.874], [3.409, 4.463, 6.309], [5.507, 8.925, 7.152], [6.265, 3.812, 5.875], [7.431, 6.654, 11.459], [1.753, 8.091, 13.265], [0.049, 7.833, 8.172], [6.634, 2.969, 12.162], [2.859, 7.511, 6.77], [8.35, 1.833, 16.885], [9.984, 9.557, 6.171], [7.57, 2.06, 14.44], [9.77, 0.587, 6.663], [9.59, 4.799, 23.647], [2.597, 10.05, 23.654], [7.84, 11.463, 24.132], [4.34, 2.404, 25.661], [7.985, 11.359, 22.12], [4.575, 8.567, 19.198], [2.488, 7.117, 21.309], [6.092, 3.55, 25.235], [3.826, 10.482, 19.283], [3.63, 2.117, 18.12], [4.345, 10.095, 25.612], [2.559, 10.402, 21.339], [5.61, 3.698, 19.36], [2.593, 7.328, 23.844], [7.843, 7.654, 25.656], [0.828, 6.116, 22.088], [7.841, 6.213, 24.131], [2.592, 4.8, 23.65], [7.765, 9.465, 15.064], [6.095, 4.797, 23.648], [4.341, 11.462, 24.136], [5.171, 7.958, 17.317], [9.591, 10.048, 23.65], [4.606, 2.023, 20.09], [0.843, 7.654, 25.659], [6.09, 2.076, 23.847], [7.842, 2.405, 25.657], [4.983, 9.265, 14.95], [7.58, 7.242, 20.524], [4.308, 3.555, 21.414], [9.591, 3.551, 25.232], [4.343, 4.845, 25.606], [7.827, 6.08, 22.082], [2.594, 8.799, 25.236], [2.592, 2.077, 23.846], [0.841, 2.405, 25.659], [4.344, 7.652, 25.657], [8.29, 3.459, 21.44], [2.54, 1.892, 20.655], [10.831, 3.474, 21.497], [0.842, 11.464, 24.135], [4.342, 6.213, 24.131], [9.561, 5.165, 21.486], [0.708, 11.252, 22.074], [9.562, 1.863, 21.284], [4.442, 5.235, 20.153], [6.432, 1.303, 20.135], [3.321, 7.046, 19.458], [8.484, 5.34, 19.723], [6.093, 8.8, 25.232], [2.592, 3.55, 25.234], [0.841, 10.096, 25.61], [6.406, 10.286, 21.515], [4.484, 11.232, 21.908], [1.054, 1.765, 17.407], [9.592, 2.074, 23.844], [2.31, 3.602, 21.787], [6.09, 10.048, 23.648], [9.781, 9.168, 21.676], [9.522, 10.455, 20.238], [6.093, 7.325, 23.842], [2.424, 5.002, 20.434], [7.839, 10.096, 25.607], [4.622, 5.595, 15.381], [7.842, 4.847, 25.609], [7.784, 8.757, 21.911], [0.839, 4.847, 25.606], [0.842, 6.215, 24.132], [9.592, 8.8, 25.236], [9.593, 7.327, 23.845], [1.281, 8.772, 21.459], [7.632, 3.54, 19.518], [6.254, 8.996, 15.999], [2.449, 11.352, 17.884], [3.468, 8.542, 11.325], [5.963, 6.434, 19.382], [7.34, 2.953, 16.032], [8.435, 6.367, 14.4], [3.798, 8.787, 21.198], [3.208, 5.073, 16.256], [9.545, 7.484, 20.566], [9.267, 2.684, 12.599], [7.222, 8.185, 12.1], [2.637, 3.585, 15.719], [9.207, 2.324, 19.333], [9.797, 11.06, 18.234], [9.749, 7.712, 15.15], [7.474, 4.179, 17.526], [6.264, 10.223, 17.154], [5.716, 2.636, 16.286], [3.967, 5.02, 17.867], [1.964, 6.208, 16.188], [2.803, 10.419, 16.485], [6.04, 5.873, 17.205], [1.936, 9.828, 14.261], [4.227, 6.244, 21.936], [6.982, 7.206, 15.849], [1.42, 10.371, 18.988], [6.338, 8.935, 19.972], [7.587, 4.516, 15.146]]}, "run_times": ["melt and quench of 2 cells with the learned potential PET-MAD, 64 runs (172 atoms): 3,918 to 6,129 s each on 4 vCPUs (AMD EPYC).", "r²SCAN relaxation in VASP, 125 runs (172 atoms): 1,512 to 23,569 s each on 16 vCPUs (AMD EPYC, Intel Xeon).", "HSE06 single point in VASP, 4 runs (172 atoms): 1,584 to 2,868 s each on 16 vCPUs (AMD EPYC).", "r²SCAN relaxation in VASP, with no result as it passed its time limit, 2 runs: 24,004 s each on 16 vCPUs (AMD EPYC)."]}